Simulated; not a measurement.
{"formula": "SbAs3Se6", "space_group": "P2_1/m", "property": "Seebeck coefficient against doping and temperature", "of": {"carriers": "electrons"}, "method": {"name": "Boltzmann equation at a constant relaxation time, on HSE06's bands with spin–orbit coupling, as our own script fitted them to its levels and r²SCAN's", "program": "The DFT code and BoltzTraP2 26.3.1", "known_error": "In our tests on 16 doped crystals with gaps under 1 eV in r²SCAN, it missed 66 measured coefficients by 20 μV/K in the median, and nine in ten by under 70. Our checks add no k-points between the lines that a note describes, so a value can occasionally be off by several times what they show, above all where many bands cross near an edge, as in a supercell."}, "notes": ["Each mass is that of one parabolic band with as many electrons and the same conductivity or Seebeck coefficient. Those are of the electrons alone, and count the undoped crystal's own among them.", "The values without an axis are for grains of all orientations side by side. In so low a symmetry the axes are the conductivity's principal ones, which are found anew at each doping and temperature.", "While one sign of carrier conducts, the coefficient depends on how the relaxation time changes with energy, and not on its length. The second set of values has scattering in proportion to the density of states, which in doped crystals missed measurements by more, nearly always falling short, and sometimes had the wrong sign.", "The highest power factor is sought among the dopings of 10¹⁷ to 10²¹ per cm³ that give the coefficient the carriers' own sign, and leave the Fermi level within 0.5 eV of the gap.", "Doping only moves the Fermi level in the static crystal's bands, which is crude at 10²¹ per cm³. Phonon drag and polarons are left out, and whether the crystal can be so doped or so heated isn't calculated.", "The remaining notes are on the crystal's structure and ground state.", "Without spin–orbit coupling, a narrow gap in r²SCAN+rVV10 of a compound of Sb, Te, Hg or Tl can be too wide as well as too narrow."], "caution": "Some of these results are doubtful; see the notes after them.", "values": {"net_doping_per_cm3": [1e+18, 1e+19, 1e+20, 1e+21], "seebeck_coefficient_microvolt_per_K": {"300 K": [-426, -233, -70, -16], "600 K": [-504, -307, -122, -38], "900 K": [-481, -354, -166, -57]}, "seebeck_coefficient_with_scattering_by_density_of_states_microvolt_per_K": {"300 K": [-380, -190, -40, -6], "600 K": [-459, -263, -81, 1], "900 K": [-479, -306, -117, 4]}, "seebeck_coefficient_by_axis_microvolt_per_K": {"best conducting": {"300 K": [-430, -237, -78, -15], "600 K": [-512, -316, -131, -30], "900 K": [-493, -361, -172, -45]}, "second": {"300 K": [-417, -223, -45, -18], "600 K": [-478, -280, -85, -58], "900 K": [-440, -321, -132, -92]}, "third": {"300 K": [-418, -226, -59, -32], "600 K": [-494, -298, -116, -81], "900 K": [-453, -359, -182, -107]}}, "conductivity_over_relaxation_time_1e18_per_ohm_m_s": {"300 K": [0.1, 1.0, 8.7, 35], "600 K": [0.088, 0.87, 7.4, 33], "900 K": [0.087, 0.71, 6.3, 32]}, "conductivity_over_relaxation_time_by_axis_1e18_per_ohm_m_s": {"best conducting": {"300 K": [0.22, 2.2, 19, 82], "600 K": [0.19, 1.9, 17, 78], "900 K": [0.2, 1.6, 15, 73]}, "second": {"300 K": [0.075, 0.73, 5.2, 16], "600 K": [0.055, 0.53, 3.8, 15], "900 K": [0.048, 0.38, 2.9, 14]}, "third": {"300 K": [0.02, 0.19, 1.5, 7.4], "600 K": [0.016, 0.15, 1.2, 7.6], "900 K": [0.016, 0.12, 1.1, 7.7]}}, "undoped_seebeck_coefficient_microvolt_per_K": {"600 K": -397, "900 K": -290}, "undoped_seebeck_coefficient_with_scattering_by_density_of_states_microvolt_per_K": {"600 K": -706, "900 K": -489}, "undoped_seebeck_coefficient_by_axis_microvolt_per_K": {"best conducting": {"600 K": -432, "900 K": -318}, "second": {"600 K": -297, "900 K": -193}, "third": {"600 K": -354, "900 K": -245}}, "undoped_conductivity_over_relaxation_time_1e18_per_ohm_m_s": {"600 K": 0.0013, "900 K": 0.041}, "undoped_conductivity_over_relaxation_time_by_axis_1e18_per_ohm_m_s": {"best conducting": {"600 K": 0.0029, "900 K": 0.092}, "second": {"600 K": 0.00087, "900 K": 0.024}, "third": {"600 K": 0.00027, "900 K": 0.008}}, "undoped_carriers_of_each_sign_per_cm3": {"600 K": 1.1e+16, "900 K": 4.3e+17}, "fermi_level_above_the_conduction_band_bottom_eV": {"300 K": [-0.06, 0.0, 0.12, 0.46], "600 K": [-0.19, -0.06, 0.09, 0.45], "900 K": [-0.32, -0.15, 0.06, 0.43]}, "conductivity_mass_in_electron_masses": {"300 K": [0.27, 0.27, 0.32, 0.8], "600 K": [0.32, 0.33, 0.38, 0.84], "900 K": [0.39, 0.4, 0.45, 0.89]}, "seebeck_mass_in_electron_masses": {"300 K": [0.59, 0.59, 0.52, 0.54], "600 K": [0.54, 0.54, 0.5, 0.63], "900 K": [0.53, 0.52, 0.51, 0.65]}, "highest_power_factor_over_relaxation_time_1e10_W_per_m_K2_s": {"300 K": 6.6, "600 K": 12, "900 K": 17}, "doping_at_that_power_factor_per_cm3": {"300 K": 3e+19, "600 K": 5e+19, "900 K": 9e+19}, "seebeck_coefficient_at_that_power_factor_microvolt_per_K": {"300 K": -153, "600 K": -175, "900 K": -175}, "gap_of_these_bands_eV": 0.91}, "structure": {"cell": {"a": 11.642, "b": 3.809, "c": 12.126, "beta": 107.32}, "sites": [["Sb", "2e", 0.1679, 0.25, 0.4781], ["As", "2e", 0.3645, 0.25, 0.947], ["As", "2e", 0.5882, 0.25, 0.6299], ["As", "2e", 0.9143, 0.25, 0.1488], ["Se", "2e", 0.14, 0.25, 0.9928], ["Se", "2e", 0.2532, 0.25, 0.2959], ["Se", "2e", 0.5602, 0.25, 0.8944], ["Se", "2e", 0.6041, 0.25, 0.437], ["Se", "2e", 0.7385, 0.25, 0.2149], ["Se", "2e", 0.984, 0.25, 0.6312]], "relaxed_in": "r²SCAN+rVV10", "starting_structure": "a calculated one from the Alexandria database"}, "ground_state": {"method": "r²SCAN+rVV10", "program": "dft", "energy_above_hull_meV_per_atom": 27, "magnetic_order": "none"}, "notes_on_the_results": {"notes": ["The bands are r²SCAN's, corrected by a fit to HSE06's own levels at 36 k-points. Near the edges the fit misses a point that is left out of it by about 4 meV, on average.", "The bands have a gap of 0.91 eV, against a gap of 0.62 eV in r²SCAN with spin–orbit coupling.", "Within 0.3 eV of their bottom, the conduction bands have minima at a point near k = (0, 0, 0.31) (2 valleys). Here k is in the reciprocal axes of the conventional cell. Valleys with a barrier of under 15 meV between them count as one. Where two bands cross, the interpolation can make the crossing look like a valley.", "The sums count the calculated bands' states within 1.2 eV of the band edges, with BoltzTraP2's limit on the Fermi function's argument (fd._FD_XMAX) set to 60. For the second set, our script finds the mean squared velocity at each energy in bins of 0.005 meV, on up to eight randomly shifted k-meshes.", "BoltzTraP2 interpolated the bands from 2,867 k-points that symmetry leaves distinct, and misses further points near the edges by about 1 meV. The crystal's lattice planes lie up to 11.6 Å apart, so each k-point near a band edge was put on a line of 16 across the zone, at right angles to those planes. As a check, the sums were repeated with lines of half as many, and with a Fourier series that is smoother from one line to the next, each time with other random shifts. That changes the given tables of Seebeck coefficients and conductivities by 3% or less, with a coefficient's size taken as at least 86 μV/K and at most 500.", "The undoped crystal's own electrons and holes change the coefficient by 10 μV/K or more up to 10¹⁸ per cm³ at 900 K, and the second set's often at heavier doping and lower temperature too. Those values hang on the gap, and on giving electrons and holes the same relaxation time.", "The undoped values hang on the gap, and the coefficient above all on the assumption that electrons and holes have the same relaxation time. At 600 K they hold only for a perfect crystal, since a real one's defects can outnumber so few carriers. At 300 K so few carriers cross the gap that they aren't given."]}, "run_times": {"this_property": ["r²SCAN single point (20 atoms, 18 k-points): 13 s on 4 vCPUs (AMD EPYC).", "r²SCAN single point (20 atoms, 72 k-points): 13 s on 16 vCPUs (AMD EPYC).", "r²SCAN single point with band energies, 3 runs (20 atoms, 48 k-points): from 11 s (bands at 24 k-points) to 31 s (bands at 92 k-points) on 16 vCPUs (AMD EPYC), summing to 55 s.", "r²SCAN+SOC single point with band energies, 15 runs (20 atoms, 42 k-points): from 32 s (bands at 6 k-points) to 4.0 min (bands at 45 k-points) on 16 vCPUs, summing to 20 min.", "Gaussian-process model of a hybrid's correction to the bands, 3 runs: 3 to 5 s each on 4 vCPUs (AMD EPYC), summing to 12 s.", "HSE06+SOC single point with band energies, 5 runs (20 atoms, 15 k-points, bands at 6 k-points, light settings): 5.0 to 7.4 min each on 8 vCPUs, summing to 31 min.", "r²SCAN+SOC single point with band energies, 47 runs (20 atoms, 42 k-points): from 76 s to 12 min (both of those: bands at 51 k-points) on 16 vCPUs (Intel Xeon), summing to 2.5 h.", "BoltzTraP2, band interpolation and Boltzmann transport, 3 runs (20 atoms): from 32 s (16 bands, 1,443 irreducible k-points) to 84 s (15 bands, 2,867 irreducible k-points) on 4 vCPUs (AMD EPYC), summing to 3.2 min.", "BoltzTraP2, band interpolation and search for valleys (20 atoms, 15 bands, 508 irreducible k-points): 11 s on 4 vCPUs (AMD EPYC).", "Together these used 50 vCPU-hours."]}}